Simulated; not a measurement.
{"series": "The ions of HfCl₃₋ₙ(OEt)ₙ, in the gas", "what_changes": "the number of Cl ligands that OEt replaces, n", "about": "These values are gathered from the members' own records, and the series may have further members that aren't given here. A pair of members is compared in the methods that have both. The methods disagree on it if two put it in opposite orders, each by more than any stated margin, and it's otherwise too close to tell if one is within that margin. Signs are counted likewise. A percentage is null where the mean size is within the margin. Agreement between methods doesn't show that they're right.", "quantities": [{"quantity": "the vertical ionisation energy, in eV", "methods_and_checks": ["Single points in PySCF, in a triple-zeta basis with diffuse functions (quadruple zeta for CCSD(T)), on ωB97X-D3(BJ) structures, with a shared spin–orbit shift and, unless the value is vertical, zero-point energy. A member may never have been made. The check that follows covers only the members that are marked as within it. On 24 measured vertical ionisation energies of transition metals' compounds (d⁰ and d¹⁰ halides and oxides, metallocenes and two carbonyls), ωB97M-V is off by a mean of 0.22 eV (2.3%), which passes the limit of 5% that was set beforehand, as do its trends."], "members": [{"member": "HfCl3", "ωB97M-V": 8.03, "PBE0-D3(BJ)": 8.06, "r²SCAN-D4": 8.1, "B2GP-PLYP-D3(BJ)": 8.01, "CCSD(T)": 8.01}, {"member": "HfCl2(OEt)", "ωB97M-V": 7.31, "PBE0-D3(BJ)": 7.34, "r²SCAN-D4": 7.39, "B2GP-PLYP-D3(BJ)": 7.27, "CCSD(T)": 7.29}, {"member": "Hf(OEt)3", "ωB97M-V": 6.1, "PBE0-D3(BJ)": 6.15, "r²SCAN-D4": 6.22, "B2GP-PLYP-D3(BJ)": 6.05}], "agreement": {"margin": 0.05, "all methods": {"on_each_member's_sign": {"agree": 3, "disagree": 0}, "on_each_pair's_order": {"agree": 3, "disagree": 0}}, "PBE0-D3(BJ) against ωB97M-V": {"on_each_member's_sign": {"agree": 3, "disagree": 0}, "on_each_pair's_order": {"agree": 3, "disagree": 0}, "mean_difference": 0.0367, "mean_absolute_difference_as_percent_of_the_mean_size": 0.5, "mean_absolute_difference_in_changes_between_members_as_percent_of_their_mean_size": 1.0}, "r²SCAN-D4 against ωB97M-V": {"on_each_member's_sign": {"agree": 3, "disagree": 0}, "on_each_pair's_order": {"agree": 3, "disagree": 0}, "mean_difference": 0.09, "mean_absolute_difference_as_percent_of_the_mean_size": 1.3, "mean_absolute_difference_in_changes_between_members_as_percent_of_their_mean_size": 2.6}, "B2GP-PLYP-D3(BJ) against ωB97M-V": {"on_each_member's_sign": {"agree": 3, "disagree": 0}, "on_each_pair's_order": {"agree": 3, "disagree": 0}, "mean_difference": -0.0367, "mean_absolute_difference_as_percent_of_the_mean_size": 0.5, "mean_absolute_difference_in_changes_between_members_as_percent_of_their_mean_size": 1.6}, "CCSD(T) against ωB97M-V": {"on_each_member's_sign": {"agree": 2, "disagree": 0}, "on_each_pair's_order": {"agree": 1, "disagree": 0}, "mean_difference": -0.02, "mean_absolute_difference_as_percent_of_the_mean_size": 0.3, "mean_absolute_difference_in_changes_between_members_as_percent_of_their_mean_size": 0.0}}}, {"quantity": "the adiabatic ionisation energy, in eV", "methods_and_checks": ["Single points in PySCF, in a triple-zeta basis with diffuse functions (quadruple zeta for CCSD(T)), on ωB97X-D3(BJ) structures, with a shared spin–orbit shift and, unless the value is vertical, zero-point energy. A member may never have been made. Each ion has the lowest form that any start reached. Other isomers weren't searched for, and may lie lower. The check that follows covers only the members that are marked as within it. On 23 measured adiabatic ionisation energies of transition metals' compounds (small oxides, carbonyls, Cp compounds and three monofluorides), ωB97M-V is off by a mean of 0.22 eV (2.9%), which passes the limit of 5% that was set beforehand, as do its trends."], "members": [{"member": "HfCl3", "ωB97M-V": 7.78, "PBE0-D3(BJ)": 7.75, "r²SCAN-D4": 7.78, "B2GP-PLYP-D3(BJ)": 7.75, "CCSD(T)": 7.8}, {"member": "HfCl2(OEt)", "ωB97M-V": 7.03, "PBE0-D3(BJ)": 7.02, "r²SCAN-D4": 7.04, "B2GP-PLYP-D3(BJ)": 7.0, "CCSD(T)": 7.05}, {"member": "Hf(OEt)3", "ωB97M-V": 5.79, "PBE0-D3(BJ)": 5.81, "r²SCAN-D4": 5.83, "B2GP-PLYP-D3(BJ)": 5.75}], "agreement": {"margin": 0.05, "all methods": {"on_each_member's_sign": {"agree": 3, "disagree": 0}, "on_each_pair's_order": {"agree": 3, "disagree": 0}}, "PBE0-D3(BJ) against ωB97M-V": {"on_each_member's_sign": {"agree": 3, "disagree": 0}, "on_each_pair's_order": {"agree": 3, "disagree": 0}, "mean_difference": -0.00667, "mean_absolute_difference_as_percent_of_the_mean_size": 0.3, "mean_absolute_difference_in_changes_between_members_as_percent_of_their_mean_size": 2.5}, "r²SCAN-D4 against ωB97M-V": {"on_each_member's_sign": {"agree": 3, "disagree": 0}, "on_each_pair's_order": {"agree": 3, "disagree": 0}, "mean_difference": 0.0167, "mean_absolute_difference_as_percent_of_the_mean_size": 0.2, "mean_absolute_difference_in_changes_between_members_as_percent_of_their_mean_size": 2.0}, "B2GP-PLYP-D3(BJ) against ωB97M-V": {"on_each_member's_sign": {"agree": 3, "disagree": 0}, "on_each_pair's_order": {"agree": 3, "disagree": 0}, "mean_difference": -0.0333, "mean_absolute_difference_as_percent_of_the_mean_size": 0.5, "mean_absolute_difference_in_changes_between_members_as_percent_of_their_mean_size": 0.5}, "CCSD(T) against ωB97M-V": {"on_each_member's_sign": {"agree": 2, "disagree": 0}, "on_each_pair's_order": {"agree": 1, "disagree": 0}, "mean_difference": 0.02, "mean_absolute_difference_as_percent_of_the_mean_size": 0.3, "mean_absolute_difference_in_changes_between_members_as_percent_of_their_mean_size": 0.0}}}, {"quantity": "the adiabatic electron affinity, in eV", "methods_and_checks": ["Single points in PySCF, in a triple-zeta basis with diffuse functions (quadruple zeta for CCSD(T)), on ωB97X-D3(BJ) structures, with a shared spin–orbit shift and, unless the value is vertical, zero-point energy. A member may never have been made. Each ion has the lowest form that any start reached. Other isomers weren't searched for, and may lie lower. The check that follows covers only the members that are marked as within it. On 36 measured adiabatic electron affinities of transition metals' compounds (mostly oxides and carbonyls, with only two halides), ωB97M-V is off by a mean of 0.20 eV (9.8%), which passes the limit of 12% that was set beforehand, as do its trends."], "members": [{"member": "HfCl3", "ωB97M-V": 1.34, "PBE0-D3(BJ)": 1.2, "r²SCAN-D4": 1.1, "B2GP-PLYP-D3(BJ)": 1.33, "CCSD(T)": 1.45}, {"member": "HfCl2(OEt)", "ωB97M-V": 0.94, "PBE0-D3(BJ)": 0.83, "r²SCAN-D4": 0.74, "B2GP-PLYP-D3(BJ)": 0.94, "CCSD(T)": 1.07}, {"member": "Hf(OEt)3", "ωB97M-V": 0.33, "PBE0-D3(BJ)": 0.27, "r²SCAN-D4": 0.22, "B2GP-PLYP-D3(BJ)": 0.35}], "agreement": {"margin": 0.05, "all methods": {"on_each_member's_sign": {"agree": 3, "disagree": 0}, "on_each_pair's_order": {"agree": 3, "disagree": 0}}, "PBE0-D3(BJ) against ωB97M-V": {"on_each_member's_sign": {"agree": 3, "disagree": 0}, "on_each_pair's_order": {"agree": 3, "disagree": 0}, "mean_difference": -0.103, "mean_absolute_difference_as_percent_of_the_mean_size": 11.9, "mean_absolute_difference_in_changes_between_members_as_percent_of_their_mean_size": 7.9}, "r²SCAN-D4 against ωB97M-V": {"on_each_member's_sign": {"agree": 3, "disagree": 0}, "on_each_pair's_order": {"agree": 3, "disagree": 0}, "mean_difference": -0.183, "mean_absolute_difference_as_percent_of_the_mean_size": 21.1, "mean_absolute_difference_in_changes_between_members_as_percent_of_their_mean_size": 12.9}, "B2GP-PLYP-D3(BJ) against ωB97M-V": {"on_each_member's_sign": {"agree": 3, "disagree": 0}, "on_each_pair's_order": {"agree": 3, "disagree": 0}, "mean_difference": 0.00333, "mean_absolute_difference_as_percent_of_the_mean_size": 1.1, "mean_absolute_difference_in_changes_between_members_as_percent_of_their_mean_size": 3.0}, "CCSD(T) against ωB97M-V": {"on_each_member's_sign": {"agree": 2, "disagree": 0}, "on_each_pair's_order": {"agree": 1, "disagree": 0}, "mean_difference": 0.12, "mean_absolute_difference_as_percent_of_the_mean_size": 10.5, "mean_absolute_difference_in_changes_between_members_as_percent_of_their_mean_size": 5.0}}}, {"quantity": "the peak of the total cross section for ionisation by electrons, in Å²", "methods_and_checks": ["The binary-encounter-Bethe (BEB) model, on PySCF's Hartree–Fock orbitals with its threshold moved to DFT's ionisation energy, or on G₀W₀'s levels from ωB97X-D3(BJ). Both have core potentials beyond Ne. On 1 measured peak cross section of a transition metal's compound, BEB on Hartree–Fock's levels is off by 0.30 Å² (2.0%), but that is too few to judge."], "members": [{"member": "HfCl3", "BEB on Hartree–Fock's levels": 13.0, "BEB on G₀W₀'s levels": 14.5}, {"member": "HfCl2(OEt)", "BEB on Hartree–Fock's levels": 16.7, "BEB on G₀W₀'s levels": 18.9}, {"member": "Hf(OEt)3", "BEB on Hartree–Fock's levels": 24.8, "BEB on G₀W₀'s levels": 28.6}], "agreement": {"BEB on G₀W₀'s levels against BEB on Hartree–Fock's levels": {"on_each_member's_sign": {"agree": 3, "disagree": 0}, "on_each_pair's_order": {"agree": 3, "disagree": 0}, "mean_difference": 2.5, "mean_absolute_difference_as_percent_of_the_mean_size": 13.8, "mean_absolute_difference_in_changes_between_members_as_percent_of_their_mean_size": 19.5}}}, {"quantity": "the mean static electronic polarisability, in Å³", "methods_and_checks": ["ωB97M-V without its VV10 term, in PySCF, with all electrons in x2c-TZVPPall and diffuse functions. The polarisability is the electronic part alone, from the dipole in small static fields. The check that follows covers only the members that are marked as within it. On 16 measured polarisabilities (of hydrides, halides, three metallocenes and OsO4), ωB97M-V is off by a mean of 0.31 Å³ (3.6%), which passes the limit of 6% that was set beforehand, as do its trends."], "members": [{"member": "HfCl3", "ωB97M-V": 12.6}, {"member": "HfCl2(OEt)", "ωB97M-V": 15.4}, {"member": "Hf(OEt)3", "ωB97M-V": 21.5}]}]}